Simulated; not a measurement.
{"material": "amorphous SiO₂/largely crystalline HfO₂ with an oxide layer of Pr, at 10.9×10¹⁴ cations/cm²", "family": "thinner and thicker dipole layers between amorphous silica and largely crystalline hafnia", "design": {"dopant": "Pr", "codopant": null, "share": 50, "cations": 12}, "added_cations_1e14_per_cm2": {"Pr": 10.88}, "method": "Learned potentials made this structure. NEP89 quenched the two films, and PET-MAD relaxed them, and then, with every mass set to 25 u, melted the middle of the stack at 5000 K, held it at 3200 K for 4.5 ps, cooled it to 1400 K in 9 ps and then to 100 K, and relaxed it. r²SCAN in our DFT code at 500 eV (PAW, Γ point, dipole correction) then relaxed it for up to 12 steps, towards 0.12 eV/Å. Atoms tagged 0 stayed where the potentials put them, and those tagged 2 moved as one body. The undoped stacks' and crystalline oxides' values were calculated beforehand in our DFT code, with the same PAW files. A threshold shift is the vacuum step of a blank, which is the same stack with a layer of HfO₂, less this stack's. The learned potential is poor for open 4f shells, so it melted La in place of Pr, and only the DFT relaxation tells the two apart. There Pr is trivalent, with its 4f electrons held in the core, so their levels are left out of the gap. The blank's layer has as many cations as this one. What HSE06 adds to the blank is taken from a blank with eight. No cell was tested for whether bonds still join the silica to the hafnia.", "check_against_measurements": "At this dose the method failed its check. With La, Al and Y, mean shifts from the blank were 0.37 V off, where predicting no shift gives 0.29, though the three came out in the measured order. From the stack with no layer, which wasn't the check's zero, they were 0.20 V off. The measured values were interpolated or scaled from other doses, and the other elements and quantities are unchecked at this one. No measured shift was compared for Pr.", "limits": "There is no silicon channel, gate metal or fixed charge, and the layer was put at the interface by hand. The potentials have no explicit long-range electrostatics. PET-MAD's energies favour large dipoles more than r²SCAN's do, so it probably exaggerates differences between layers. The slab's free faces can set its gap. The melt's height is fixed by an assumed volume for each oxide, which the added thickness mostly repeats.", "note": "This is one small glass. Its step scatters from glass to glass by 0.6 to 1.2 V, depending on the layer, so only the mean of many is a prediction. A state's shares are as our DFT code divides it among the atoms, and another division would give other shares.", "caution": "Some of these results are doubtful; see the notes after them.", "zero_of_the_shifts": "The blank only adds HfO₂ to HfO₂, which should shift nothing, yet its vacuum step lies 0.41 ± 0.05 V from that of the stack with no layer, for an unknown cause. So the zero of these shifts is unsure by about that much, and those from the blank were mostly more negative than the measured ones.", "threshold_shift_of_all_cells_V": {"mean": -0.858, "standard_error": 0.08, "cells": 127, "mean_from_the_stack_with_no_layer": -0.445}, "r2SCAN": {"vacuum_step_hafnia_less_silica_eV": -0.944, "slab_gap_eV": 4.396, "highest_filled_state_shares": {"O": 0.95, "Si": 0.0, "Hf": 0.01, "Pr": 0.04}, "lowest_empty_state_shares": {"O": 0.4, "Si": 0.0, "Hf": 0.6, "Pr": 0.0}, "threshold_shift_V": -0.885, "largest_force_left_eV_per_angstrom": 0.104, "dopants": {"Pr": {"effective_coordination_number": 5.64, "oxygen_bond_angstrom": 2.428, "share_of_its_oxygens_on_Si": 0.44, "share_of_its_oxygens_on_Hf": 0.46}}, "Si_O_Si_bridges": 41, "oxygens_on_one_Si": 14, "O_O_bonds": 0}, "structure_from_the_learned_potentials": {"cell_angstrom": [10.5, 10.5, 31.0], "elements": "O Si O O O O Si O O O Si O O O Si O O Si O Si O Si O O O Si O Si Si O Si Si O O O O Si O O O O O Si O O O O O Si Si Si Si O O O O O O O O Si O O Si Si Si O O Si O Si O O Hf O Hf Hf Hf Hf O Hf O Hf Hf O O Hf O Hf O Hf O Hf O O Hf O O O Hf O Hf O O O O O O O O O O Hf O O O O O O O O O O O Hf Hf Hf O Hf O O Hf O O O O Hf O Hf O Hf O O O O Pr O Pr Pr Pr O Pr O Pr O Pr O O O O O O Pr O O O O O Pr Pr Pr O O Pr", "tags": "010100001001101001000101011101000010001111011110110101011011111010010011112211221221121212112222111112212221122121222111122212211112121112222121111111111111111111111111111111", "positions_angstrom": [[2.121, 7.28, 5.286], [6.19, 8.397, 10.001], [10.264, 1.556, 8.021], [6.427, 2.809, 13.071], [2.691, 8.242, 7.775], [8.355, 8.876, 6.84], [4.831, 10.38, 6.169], [0.05, 10.174, 6.06], [8.804, 1.971, 13.992], [6.27, 8.581, 8.408], [0.687, 0.964, 6.797], [2.785, 8.237, 14.21], [1.429, 2.503, 9.984], [10.127, 7.461, 5.657], [2.455, 7.998, 12.658], [0.096, 8.623, 8.073], [5.405, 4.219, 6.436], [6.106, 5.381, 10.058], [1.073, 3.748, 7.626], [0.381, 2.865, 8.78], [3.674, 9.359, 5.591], [9.592, 4.462, 11.011], [3.021, 3.514, 5.763], [9.39, 5.161, 17.061], [0.8, 4.905, 5.302], [3.784, 5.292, 12.081], [1.301, 5.715, 18.13], [8.252, 0.47, 14.528], [0.868, 6.426, 5.87], [5.223, 5.019, 11.381], [1.425, 3.586, 6.05], [3.498, 0.993, 8.392], [4.831, 1.484, 5.695], [4.603, 10.494, 7.762], [7.138, 9.418, 10.809], [6.742, 6.724, 6.678], [9.913, 8.779, 6.61], [4.023, 2.496, 7.994], [3.494, 0.701, 9.973], [0.434, 4.083, 11.871], [8.643, 0.91, 11.075], [7.072, 4.127, 9.868], [6.857, 8.356, 6.922], [0.919, 7.441, 12.498], [9.614, 8.773, 11.214], [9.742, 3.762, 9.553], [6.649, 6.891, 10.383], [1.055, 6.288, 7.488], [0.018, 7.429, 11.147], [0.266, 6.058, 16.928], [1.317, 7.613, 8.378], [8.484, 9.898, 11.586], [0.813, 2.128, 5.647], [3.466, 6.88, 12.046], [2.126, 0.716, 7.54], [4.854, 0.521, 12.158], [2.825, 4.438, 11.066], [6.137, 9.443, 5.926], [8.488, 3.712, 11.959], [1.156, 7.364, 9.964], [3.954, 10.136, 11.154], [2.128, 2.422, 12.726], [5.549, 6.844, 15.398], [5.452, 5.758, 7.049], [7.908, 3.281, 13.46], [3.242, 7.932, 6.258], [4.287, 6.706, 6.442], [4.716, 8.874, 10.453], [4.372, 2.923, 6.451], [5.309, 5.519, 8.656], [1.787, 3.248, 11.398], [6.708, 0.742, 15.088], [6.086, 4.202, 19.948], [9.771, 8.252, 21.511], [2.708, 3.307, 23.693], [4.459, 4.722, 24.179], [6.444, 1.018, 17.199], [9.771, 3.085, 21.579], [4.458, 9.969, 24.192], [6.213, 5.834, 23.899], [4.38, 5.325, 20.013], [9.707, 3.304, 23.697], [0.958, 4.719, 24.179], [2.594, 8.364, 21.586], [9.652, 9.618, 19.981], [2.708, 0.582, 23.896], [8.006, 0.511, 20.42], [4.457, 8.595, 25.664], [1.004, 0.418, 20.134], [7.954, 3.346, 25.652], [4.493, 0.491, 20.323], [9.932, 4.246, 19.898], [9.709, 2.053, 25.281], [2.708, 8.555, 23.709], [4.455, 3.35, 25.65], [0.959, 9.967, 24.192], [9.943, 6.988, 19.838], [7.982, 9.735, 22.055], [0.983, 1.872, 21.71], [1.032, 5.705, 20.217], [0.043, 7.684, 16.787], [7.96, 4.719, 24.182], [0.958, 6.153, 25.71], [6.27, 1.569, 20.163], [4.459, 0.91, 25.709], [6.205, 3.309, 23.695], [6.206, 8.557, 23.709], [2.921, 6.8, 20.333], [7.968, 4.404, 22.013], [0.959, 0.909, 25.711], [0.961, 3.348, 25.65], [6.376, 9.437, 16.89], [2.709, 7.3, 25.288], [4.422, 4.455, 22.003], [7.964, 6.153, 25.713], [9.708, 0.576, 23.901], [6.21, 0.582, 23.899], [5.573, 6.934, 20.544], [4.102, 3.472, 16.032], [8.047, 1.934, 21.858], [2.781, 9.598, 20.005], [9.71, 5.832, 23.895], [9.706, 8.553, 23.708], [4.458, 6.154, 25.708], [6.254, 3.06, 21.601], [7.957, 9.967, 24.194], [6.209, 2.057, 25.28], [0.973, 9.677, 21.931], [2.686, 3.005, 21.584], [3.467, 8.323, 16.72], [0.988, 4.443, 22.001], [2.709, 2.058, 25.278], [4.433, 1.867, 21.828], [2.707, 5.834, 23.894], [8.024, 7.238, 21.666], [3.392, 0.579, 15.53], [6.363, 8.379, 21.656], [7.959, 0.908, 25.714], [9.71, 7.3, 25.288], [0.959, 8.595, 25.664], [6.21, 7.302, 25.29], [4.473, 9.468, 21.987], [7.954, 8.594, 25.666], [8.045, 0.592, 18.281], [1.048, 5.621, 15.53], [9.54, 2.638, 17.814], [7.301, 7.008, 18.007], [5.086, 8.093, 18.319], [1.64, 9.513, 16.122], [8.722, 8.84, 17.681], [4.717, 0.79, 18.224], [6.749, 2.096, 10.812], [8.301, 4.438, 14.478], [0.364, 3.748, 14.43], [4.626, 5.748, 18.047], [2.858, 2.174, 17.483], [9.73, 1.661, 19.983], [6.294, 9.555, 20.011], [7.28, 2.893, 17.084], [9.214, 10.382, 15.669], [2.669, 9.42, 11.866], [1.046, 0.475, 18.083], [6.977, 5.225, 16.408], [9.567, 6.09, 11.018], [0.948, 7.134, 21.817], [0.806, 2.712, 16.291], [2.761, 1.615, 19.938], [3.668, 4.732, 13.582], [5.061, 9.046, 14.934], [7.956, 5.703, 19.925], [3.464, 5.836, 15.883], [2.654, 4.199, 19.926], [8.176, 9.955, 13.213], [4.206, 2.274, 14.0]]}, "structure_after_r2SCAN": {"cell_angstrom": [10.5, 10.5, 31.0], "elements": "O Si O O O O Si O O O Si O O O Si O O Si O Si O Si O O O Si O Si Si O Si Si O O O O Si O O O O O Si O O O O O Si Si Si Si O O O O O O O O Si O O Si Si Si O O Si O Si O O Hf O Hf Hf Hf Hf O Hf O Hf Hf O O Hf O Hf O Hf O Hf O O Hf O O O Hf O Hf O O O O O O O O O O Hf O O O O O O O O O O O Hf Hf Hf O Hf O O Hf O O O O Hf O Hf O Hf O O O O Pr O Pr Pr Pr O Pr O Pr O Pr O O O O O O Pr O O O O O Pr Pr Pr O O Pr", "tags": "010100001001101001000101011101000010001111011110110101011011111010010011112211221221121212112222111112212221122121222111122212211112121112222121111111111111111111111111111111", "positions_angstrom": [[2.121, 7.28, 5.286], [6.346, 8.361, 9.992], [10.264, 1.556, 8.021], [6.751, 2.739, 13.137], [2.691, 8.242, 7.775], [8.355, 8.876, 6.84], [4.831, 10.38, 6.169], [0.05, 10.174, 6.06], [9.221, 1.861, 13.824], [6.27, 8.581, 8.408], [0.687, 0.964, 6.797], [3.27, 7.995, 14.102], [1.44, 2.413, 9.943], [10.127, 7.461, 5.657], [2.736, 7.894, 12.592], [0.096, 8.623, 8.073], [5.405, 4.219, 6.436], [6.228, 5.332, 9.983], [1.073, 3.748, 7.626], [0.381, 2.865, 8.78], [3.674, 9.359, 5.591], [9.788, 4.504, 11.022], [3.021, 3.514, 5.763], [10.028, 4.957, 16.981], [0.8, 4.905, 5.302], [3.94, 5.155, 11.951], [2.064, 5.533, 17.812], [8.717, 0.341, 14.355], [0.868, 6.426, 5.87], [5.429, 4.933, 11.35], [1.425, 3.586, 6.05], [3.498, 0.993, 8.392], [4.831, 1.484, 5.695], [4.603, 10.494, 7.762], [7.382, 9.346, 10.712], [6.742, 6.724, 6.678], [9.913, 8.779, 6.61], [4.023, 2.496, 7.994], [3.473, 0.62, 9.948], [0.668, 4.105, 11.808], [8.845, 0.907, 10.908], [7.178, 4.092, 9.708], [6.857, 8.356, 6.922], [1.14, 7.501, 12.51], [9.892, 8.812, 11.061], [9.85, 3.865, 9.54], [6.783, 6.839, 10.315], [1.055, 6.288, 7.488], [0.221, 7.442, 11.172], [0.871, 5.883, 16.742], [1.317, 7.613, 8.378], [8.736, 9.897, 11.418], [0.813, 2.128, 5.647], [3.541, 6.719, 11.798], [2.126, 0.716, 7.54], [5.079, 0.658, 11.951], [3.087, 4.188, 10.934], [6.137, 9.443, 5.926], [8.674, 3.684, 11.88], [1.293, 7.316, 9.948], [4.118, 10.158, 11.117], [2.258, 2.321, 12.667], [6.071, 6.668, 15.22], [5.452, 5.758, 7.049], [8.27, 3.178, 13.417], [3.242, 7.932, 6.258], [4.287, 6.706, 6.442], [4.914, 8.874, 10.521], [4.372, 2.923, 6.451], [5.309, 5.519, 8.656], [1.93, 3.133, 11.323], [7.201, 0.582, 14.964], [6.936, 3.955, 19.632], [10.601, 7.977, 21.212], [3.56, 3.015, 23.397], [5.31, 4.429, 23.883], [7.15, 0.851, 17.046], [10.588, 2.825, 21.297], [5.31, 9.676, 23.896], [7.064, 5.541, 23.602], [5.214, 5.051, 19.732], [10.558, 3.012, 23.401], [1.81, 4.427, 23.883], [3.437, 8.093, 21.291], [10.432, 9.346, 19.681], [3.559, 0.289, 23.6], [8.825, 0.25, 20.152], [5.308, 8.303, 25.368], [1.788, 0.159, 19.885], [8.806, 3.054, 25.355], [5.283, 0.252, 20.051], [10.748, 3.983, 19.607], [10.56, 1.761, 24.984], [3.559, 8.263, 23.413], [5.306, 3.057, 25.353], [1.811, 9.675, 23.896], [10.793, 6.725, 19.573], [8.812, 9.466, 21.772], [1.79, 1.606, 21.475], [1.868, 5.459, 19.922], [0.654, 7.509, 16.622], [8.812, 4.427, 23.886], [1.809, 5.861, 25.413], [7.083, 1.312, 19.874], [5.31, 0.618, 25.413], [7.057, 3.017, 23.399], [7.057, 8.264, 23.413], [3.751, 6.529, 20.035], [8.808, 4.14, 21.715], [1.81, 0.617, 25.414], [1.812, 3.056, 25.353], [7.021, 9.236, 16.714], [3.56, 7.008, 24.992], [5.258, 4.179, 21.703], [8.815, 5.861, 25.416], [10.56, 0.284, 23.605], [7.062, 0.29, 23.602], [6.364, 6.667, 20.301], [4.654, 3.396, 15.854], [8.861, 1.67, 21.582], [3.646, 9.318, 19.716], [10.561, 5.539, 23.598], [10.558, 8.261, 23.411], [5.31, 5.862, 25.412], [7.086, 2.808, 21.296], [8.808, 9.675, 23.898], [7.06, 1.765, 24.983], [1.81, 9.396, 21.629], [3.492, 2.742, 21.296], [4.077, 8.199, 16.575], [1.836, 4.18, 21.7], [3.561, 1.766, 24.982], [5.254, 1.615, 21.541], [3.558, 5.541, 23.597], [8.852, 6.983, 21.365], [3.89, 0.456, 15.327], [7.19, 8.121, 21.357], [8.81, 0.616, 25.418], [10.561, 7.007, 24.992], [1.81, 8.302, 25.368], [7.062, 7.01, 24.994], [5.312, 9.209, 21.709], [8.805, 8.301, 25.369], [8.819, 0.407, 18.034], [1.543, 5.48, 15.293], [10.209, 2.466, 17.622], [7.98, 6.789, 17.804], [5.768, 7.851, 18.125], [2.204, 9.359, 15.954], [9.309, 8.659, 17.413], [5.404, 0.646, 17.987], [6.94, 2.126, 10.828], [8.782, 4.321, 14.397], [0.762, 3.617, 14.306], [5.371, 5.516, 17.781], [3.504, 1.985, 17.296], [10.551, 1.399, 19.737], [7.106, 9.29, 19.705], [7.947, 2.705, 16.882], [9.74, 10.211, 15.418], [2.926, 9.392, 11.93], [1.805, 0.234, 17.854], [7.456, 5.043, 16.307], [9.734, 6.125, 11.112], [1.795, 6.867, 21.534], [1.434, 2.51, 16.117], [3.524, 1.347, 19.705], [3.805, 4.622, 13.458], [5.576, 8.904, 14.861], [8.805, 5.47, 19.643], [3.951, 5.71, 15.734], [3.481, 3.922, 19.598], [8.509, 9.875, 13.043], [4.473, 2.212, 13.854]]}, "notes_on_the_results": {"known_limit": "Where our DFT code holds a lanthanide's 4f shell in the core, it uses pslibrary's PAW files with an added f projector. That projector was set by agreement with VASP, so a repeat in VASP isn't wholly independent. "}, "run_times": ["melt and quench of 2 cells with the learned potential PET-MAD, 64 runs (174 atoms): 2,315 to 6,805 s each on 4 vCPUs (AMD EPYC, Intel Xeon).", "r²SCAN relaxation in our DFT code, 128 runs (174 atoms): 188 to 1,014 s each on 16 vCPUs (AMD EPYC, Intel Xeon).", "HSE06 single point in our DFT code, 4 runs (174 atoms): 614 to 946 s each on 16 vCPUs (AMD EPYC, Intel Xeon)."]}